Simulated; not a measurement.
{"formula": "Ni2RhTe4", "space_group": "Imma", "property": "optical response and colour of a metal", "method": {"name": "r²SCAN", "program": "dft", "known_error": "In our tests on 21 metals, its reflectance near 633 nm missed the measured one by 4 percentage points in the median, but by 19 to 28 in copper, TiN and AuAl₂, and in an earlier test by 38 in VN."}, "notes": ["The spectrum is that of independent particles, without local fields or spin–orbit coupling. The free electrons' damping isn't calculated, but taken as 0.1 eV. The transitions between bands are smeared by 0.1 eV, and their lifetimes, which would smooth peaks and dips, are left out.", "A reflectance is a flat surface's at normal incidence, and the colour is that of its mirror reflection in daylight. They and ε are means over polarisations. The film is free-standing and has that mean ε, and the sunlight is AM1.5G. The sphere is far smaller than the wavelength, and a value for a range is a mean over photon energy.", "The lowest plasmon is taken as the first energy at which ε₁ rises through zero with an ε₂ under 2, or under 5 if that zero is sharp. The strongest peak of energy loss can lie far higher. Over 8 eV ε₁ often grazes zero, so the plasmon can be many eV wide, and another zero could have counted. Its energy hasn't been tested against measurement."], "structure": {"cell": {"a": 7.604, "b": 7.638, "c": 10.752}, "sites": [["Ni", "4c", 0.25, 0.25, 0.25], ["Ni", "4e", 0, 0.25, 0.6252], ["Rh", "4a", 0, 0, 0], ["Te", "8h", 0, 0.017, 0.2456], ["Te", "8i", 0.2383, 0.25, 0.01]], "relaxed_in": "r²SCAN", "starting_structure": "a guess, made by putting other elements into another crystal's structure, and relaxing or resizing it with learned potentials"}, "values": {"unscreened_plasma_energy_of_free_electrons_eV": 3.12, "least_unscreened_plasma_energy_over_polarisations_eV": 2.98, "polarisation_of_plasmon_and_onset": "along b", "lowest_plasmon_eV": 18.15, "interband_onset_eV": null, "reflectance_percent": {"450 nm": 51, "550 nm": 52, "633 nm": 52, "650 nm": 53}, "permittivity_at_633_nm": {"ε1": -0.75, "ε2": 17}, "interband_ε2": {"0.5 eV": 35, "0.75 eV": 49, "1 eV": 33, "1.25 eV": 27, "1.5 eV": 20, "2 eV": 17, "3 eV": 11, "5 eV": 7.1}, "plasmonic_quality_−ε1/ε2_at_633_nm": 0.04, "colour_CIELAB": {"L*": 77, "a*": 1, "b*": 1, "C*": 1}, "sunlight_absorbed_by_an_opaque_piece_percent": 44, "daylight_through_a_10_nm_film_percent": 28, "width_of_hyperbolic_range_eV": 0.0, "absorption_of_a_small_sphere_in_water_um2_per_um3": {"400 to 700 nm": 19, "700 to 1350 nm": 6.0}, "mean_interband_ε2_from_800_to_2500_nm": 35}, "ground_state": {"method": "r²SCAN", "program": "dft", "energy_above_hull_meV_per_atom": 3, "magnetic_order": "none"}, "notes_on_the_results": {"notes": ["The free electrons' plasma energy is 3.12 eV (3.0 along a, 3.4 along b and 3.0 along c). The plasmon is given for light polarised along b, where the crystal conducts best. That polarisation's ε₁ first rises through zero at 0.51 eV, but with an ε₂ of 40 that is too damped to count as a plasmon. The lowest zero that is sharp, or has little loss, is the plasmon at 18.15 eV.", "Up to 8 eV, the mean ε₂ of the transitions between bands has local peaks of 50 at 0.7 eV and 7.8 at 4.6 eV. For light polarised along b, the ε₂ of the transitions between bands is already over 1 at 0.3 eV, the lowest energy that is looked at, so no onset is given. A clear window, in which it stays under 1 just above the plasmon, is looked for only where the plasmon lies under 5 eV.", "At 633 nm, by axis, ε is 0.96 + 19i along a, −3.0 + 17i along b and −0.26 + 15i along c. Depending on the polarisation, it reflects 52% along a, 55% along b and 49% along c, a contrast of 6 points.", "Between 0.5 and 5 eV, a small sphere of it in water absorbs with its most prominent peak at 3.52 eV, where its cross-section for each volume is 57 μm² per μm³ and ε is −1.5 + 5.1i. The sphere's plasmon needs ε₁ near −3.5 and a small ε₂.", "From 1.01 eV to 2.18 eV, ε₁ is negative for one polarisation and positive for another, and that is the widest of several such stretches. But to count as hyperbolic it has to be larger in size than ε₂ in both, and no such range is 0.05 eV wide. Within that stretch it comes nearest at 1.12 eV, where ε is 2.7 + 27i along a, −7.1 + 33i along b and −3.5 + 35i along c."]}, "run_times": {"this_property": ["r²SCAN single point with independent-particle optics (14 atoms, 192 k-points, 96-point k-mesh for the optics, 237 bands, k·p interpolation between the k-points): 2.8 min on 4 vCPUs (AMD EPYC)."]}}